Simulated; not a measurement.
{"formula": "NiMn4O8", "space_group": "C2/m", "property": "orbital make-up of the electronic states", "method": {"name": "r²SCAN+U (U = 2.4 eV on Ni and 1.7 eV on Mn), with Löwdin's projections of the states", "program": "our DFT code", "known_error": "In our tests on eleven compounds of Cr to Ni, VASP's U, which acts on other orbitals than our DFT code's, gave the d states 1 to 9 points more of the valence edge, in one made the lowest empty state another band's, and moved the d states' centre up by up to 0.4 eV and the anion's p down by up to 0.6 in the five where those were compared, while another choice of orbitals often changes a share by 10 to 60% of itself."}, "notes": ["Our DFT code projects the states on free atoms' orbitals, made orthogonal by Löwdin's method, and our own script averages over energy, so counts and shares are approximate.", "A shell's centre is the mean energy of the middle 80% of its filled states, over all its element's atoms, and its marks are the means around their 10% and 90% points. Its count includes its share of the bonds, so a formally empty shell has one too.", "What a shell has below the lowest energy that is counted, as in the 2s bands of N, O and F, is left out, so its count can be short.", "Energies are from the valence-band top, and states are counted down to −12 eV. A shell may have gaps between its marks, so its centre is a mean and needn't be a level. Weight in a distant band can pull a mark far out, and the centre too.", "The U lowers the filled states of the shell that it acts on and raises the empty ones, so these figures depend on its size.", "The shares of the highest filled and the lowest empty state are means over any states that are degenerate with them. Those within 0.3 eV can differ, since a flatter band nearby can outweigh that state.", "The rest of the states lies in shells that aren't named, such as most elements' outer s, or in no orbital, as between the atoms. Most metals' empty p shells aren't projected on, so their neighbours' counts and shares take in part of that weight.", "The remaining notes are on the crystal's structure and ground state.", "In our tests on oxides, the gap in r²SCAN with a U missed measured ones by 0.5 eV on average, and was about as often too wide as too narrow.", "r²SCAN+U can choose the wrong magnetic order, or give one to a crystal that really has none."], "caution": "The crystal's structure or ground state is in some doubt; see the notes after the results.", "structure": {"cell": {"a": 9.719, "b": 5.674, "c": 6.759, "beta": 128.57}, "sites": [["Ni", "2a", 0, 0, 0], ["Mn", "4h", 0, 0.2521, 0.5], ["Mn", "4i", 0.2714, 0, 0.0047], ["O", "4i", 0.0196, 0, 0.7073], ["O", "4i", 0.4997, 0, 0.6912], ["O", "8j", 0.2074, 0.2308, 0.1422]], "relaxed_in": "r²SCAN+U (U = 2.4 eV on Ni and 1.7 eV on Mn)", "starting_structure": "a calculated one from the Alexandria database"}, "values": {"filled_shells": {"Ni 3d": {"electrons_per_atom": 8.2, "centre_eV": -3.0, "lower_mark_eV": -5.7, "upper_mark_eV": -1.3}, "Mn 3d": {"electrons_per_atom": 4.8, "centre_eV": -4.16, "lower_mark_eV": -6.5, "upper_mark_eV": -1.7}, "O 2p": {"electrons_per_atom": 5.0, "centre_eV": -3.66, "lower_mark_eV": -6.1, "upper_mark_eV": -1.4}}, "shares_within_0.3_eV_of_the_valence_band_top_percent": {"O 2p": 59, "Mn 3d": 34, "Ni 3d": 4, "the rest": 4}, "shares_within_0.3_eV_of_the_conduction_band_bottom_percent": {"Mn 3d": 54, "O 2p": 36, "Ni 3d": 2, "the rest": 8}, "shares_of_the_highest_filled_state_percent": {"O 2p": 63, "Mn 3d": 34, "the rest": 3}, "shares_of_the_lowest_empty_state_percent": {"Mn 3d": 54, "O 2p": 37, "the rest": 9}, "other_spins_edge_below_the_valence_band_top_eV": 0.67, "other_spins_edge_above_the_conduction_band_bottom_eV": 0.76, "top_and_bottom_have_opposite_spins": false}, "ground_state": {"method": "r²SCAN+U", "program": "our DFT code", "energy_above_hull_meV_per_atom": 61, "magnetic_order": "ferrimagnetic"}, "notes_on_the_results": {"notes": ["The remaining notes are on the crystal's structure and ground state.", "Learned potentials relaxed some other structures of this formula and put them higher, and DFT didn't calculate them, so one may still be lower.", "The electrons with a U may settle in several states, and this is the lowest that a search found in this cell."]}, "run_times": {"this_property": ["Our DFT code, r²SCAN+U single point with density of states (13 atoms, 6×6×6 k-mesh, 13×13×13 k-mesh for the density of states, spin-polarised): 70 s on 16 vCPUs (AMD EPYC)."]}}